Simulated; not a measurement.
{"formula": "PuNi2GeH", "space_group": "Cmcm", "property": "magnetic ground state among collinear orders", "method": {"name": "r²SCAN", "program": "dft", "known_error": "On compounds of Ce, Yb and the actinides in our tests, it told rightly whether a magnet has a net moment or is an antiferromagnet in 29 of 41, and gave moments to 30 of 43 that have no magnetic order."}, "notes": ["The moments are spins alone, and a site's is that within a sphere whose radius is about 0.4 of its atom's shortest bond.", "The values with spin–orbit coupling rest on a further run, with no atom moved and the spins started along c. All the others leave it out. A small change in an actinide's spin doesn't show that the coupling matters little.", "A partly filled 5f shell has several states in r²SCAN, and a calculation can end in one that is up to 0.1 eV per atom above the lowest, with another gap and another ranking of the magnetic orders. In our tests, r²SCAN's volumes for metals with moments on plutonium ran from 6% too small to 10% too large.", "The moments on plutonium are the spins alone, without the orbital moment, which opposes the spin and is usually as large or larger. The real moments on plutonium, and their order, may be quite different, and in many such metals they vanish. With five 5f electrons plutonium's real moment is about 1 μB at most, and with six it is zero, so a larger spin here doesn't mean a larger real moment.", "DFT can miss strong correlation in the 5f bands of plutonium, so the real states at the Fermi level may be quite different.", "r²SCAN can give a metal moments that are too large, or that the real one lacks, and can choose the wrong order."], "caution": "Some of these results are doubtful; see the notes after them.", "values": {"magnetic_order": "antiferromagnetic", "kind_of_order_is_decided_in_this_method": false, "net_moment_μB_per_formula_unit": 0.0, "site_moments_μB": {"Pu": [4.64, -4.64], "Ni": [0.06, -0.06, 0.02, -0.02]}, "with_spin_orbit": {"sizes_of_spin_moments_μB": {"Pu": 4.41}}, "without_it_on_the_same_k_points": {"sizes_of_spin_moments_μB": {"Pu": 4.64}}, "list_of_orders_from_another_structure_or_filling": [{"order": "the ground state's order (spins opposed in half of the Pu–Pu pairs at 3.60 Å, none at 3.87 Å, half at 5.42 Å and none at 5.55 Å)", "energy_meV_per_magnetic_atom": -47}, {"order": "spins opposed in half of the Pu–Pu pairs at 3.60 Å, none at 3.87 Å, half at 5.42 Å and all at 5.55 Å", "energy_meV_per_magnetic_atom": -38}, {"order": "spins opposed in half of the Pu–Pu pairs at 3.60 Å, all at 3.87 Å, half at 5.42 Å and half at 5.55 Å", "energy_meV_per_magnetic_atom": -11.4}, {"order": "spins opposed in none of the Pu–Pu pairs at 3.60 Å, none at 3.87 Å, all at 5.42 Å and all at 5.55 Å", "energy_meV_per_magnetic_atom": -8.1}, {"order": "parallel spins", "energy_meV_per_magnetic_atom": 0}, {"order": "spins opposed in all of the Pu–Pu pairs at 3.60 Å, all at 3.87 Å, half at 5.42 Å and half at 5.55 Å", "energy_meV_per_magnetic_atom": 19.3}]}, "structure": {"cell": {"a": 3.913, "b": 10.373, "c": 6.6}, "sites": [["Pu", "4c", 0, 0.4298, 0.25], ["Ni", "8f", 0, 0.1625, 0.0553], ["Ge", "4c", 0, 0.7135, 0.25], ["H", "4a", 0, 0, 0]], "relaxed_in": "r²SCAN", "starting_structure": "a calculated one from the Alexandria database"}, "ground_state": {"method": "r²SCAN", "program": "dft", "energy_above_hull_meV_per_atom": 11}, "notes_on_the_results": {"notes": ["By their coarse meshes of k-points, the list's energies can be several meV off.", "The magnetic order is undecided, since the lowest states are too close to rank with confidence. One of them has a net moment of 5.1 μB per formula unit, and the values are for another. Spins are opposed in half of the Pu–Pu pairs at 3.61 Å and in none at 3.91 Å. The spins form (001) layers 3.3 Å apart, two up and two down.", "This is the lowest state found from nine collinear starts. The list's distances and energies, per Pu, are from rougher runs with fewer k-points, on the structure to which parallel spins first relaxed. With the two compared states relaxed and with the full k-points, this state lies 3.8 meV per Pu below parallel spins. The list leaves out further states, from 0.0 up.", "Parallel spins gain 23 meV per Pu by a distortion that changes the crystal's symmetry, to which an opposed order led, and the comparison allows for that. Much of that gain may come from another filling of the f orbitals, and not from the atoms' moves.", "In its magnetic order, a distortion strains the crystal by up to 0.3%, which is averaged out in the structure that is given.", "The list is from before parallel spins gained 23 meV per Pu, so its differences hold much of that gain, and aren't couplings of the spins.", "Spin–orbit coupling takes the ground state's density of states at the Fermi level from 0.56 to 0.71 per eV per atom."]}}